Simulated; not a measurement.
{"formula": "MgAl4S7", "space_group": "Pmn2_1", "property": "large polarons", "method": {"name": "r²SCAN, by Fröhlich's model and Feynman's solution of it, from the band masses, the Born charges and the vibrations at Γ", "program": "dft", "known_error": "In our tests on six simple semiconductors and halides, the electrons' coupling lay within 20% of the value that follows from measurements in five (listed by Devreese, arXiv:cond-mat/0004497) and was half of it in CuCl (whose measured phonon we took from memory), and holes, edges of d or f bands and compounds of Pb, Bi or Po weren't tested."}, "notes": ["Masses are in electron masses, at the polar phonons' energy from each band edge, and α is the Fröhlich coupling. The model leaves out short-range forces, which can trap a carrier whatever its α.", "Here k is in the reciprocal vectors of the cell that is given.", "The remaining notes are on the crystal's structure and ground state.", "The gap in r²SCAN is typically 20 to 30% too narrow, by our tests."], "caution": "Some of these results are doubtful; see the notes after them.", "structure": {"cell": {"a": 15.02, "b": 6.208, "c": 6.127}, "sites": [["Mg", "2a", 0, 0.0545, 0], ["Al", "4b", 0.1195, 0.6416, 0.1253], ["Al", "4b", 0.2465, 0.8507, 0.637], ["S", "2a", 0, 0.7845, 0.2869], ["S", "4b", 0.1146, 0.7602, 0.7809], ["S", "4b", 0.1187, 0.2899, 0.2061], ["S", "4b", 0.2436, 0.8026, 0.2633]], "relaxed_in": "r²SCAN", "starting_structure": "a guess, made by putting other elements into another crystal's structure, and relaxing or resizing it with learned potentials"}, "values": {"electron_frohlich_coupling": 1.41, "electron_polaron_binding_meV": 57, "electron_polaron_mass_m_e": 0.5, "hole_frohlich_coupling": null, "hole_polaron_binding_meV": null, "hole_polaron_mass_m_e": null, "mean_longitudinal_polar_phonon_meV": 40}, "ground_state": {"method": "r²SCAN", "program": "dft", "energy_above_hull_meV_per_atom": 83, "magnetic_order": "none"}, "notes_on_the_results": {"notes": ["ε∞ is 4.09 and ε₀ is 7.87, and 1/ε∞ − 1/ε₀, as a mean over directions, is 0.117. The longitudinal polar modes that screen most lie between 15 and 66 meV. One mean stands for them only roughly.", "Electrons, at Γ: the conductivity mass is 0.38, and α uses ⟨√m⟩² = 0.39. Summed over the polar modes, α is 1.41, and with a mean phonon of 40 meV the length √(ħ/2mω) is 15.6 Å. The polaron is bound by 57.3 meV, and its mass is 0.50.", "Holes, at a point near k = (0, 0.27, 0): the conductivity mass is 1.8, and α uses ⟨√m⟩² = 4.1. Summed over the polar modes, α is 4.70, and with a mean phonon of 39 meV the length √(ħ/2mω) is 4.9 Å. The polaron is bound by 198 meV, and its mass is 30. With the band's anisotropy, the coupling is taken to add to the polaron's mass as α = 7.16 would in a round band. By direction and band, the masses run from about 0.79 to 26 or more, so one mass stands for them only roughly. The polaron's mass is unsure, since at so strong a coupling it rises steeply with any error in α, and the carrier may trap itself. None of these numbers for the holes counts as a value, since in r²SCAN another valley at a point near k = (0.44, 0.48, 0), or a flat stretch of the band, lies within 0.05 eV of their edge, and the model leaves that out."]}, "run_times": {"this_property": ["r²SCAN DFPT Γ-point phonons, permittivity and Born charges with their ground state (24 atoms, 18 k-points, further k-points of its own for the field's response): 2.0 min on 16 vCPUs (Intel Xeon).", "r²SCAN single point with band energies, 4 runs (24 atoms, 18 k-points): from 15 s (bands at 18 k-points) to 50 s (bands at 99 k-points) on 16 vCPUs (Intel Xeon), summing to 1.8 min.", "r²SCAN single point with band energies, 3 runs (24 atoms, 18 k-points): from 17 s (bands at 1 k-point) to 33 s (bands at 11 k-points) on 4 vCPUs (Intel Xeon), summing to 81 s.", "Together these used 67 vCPU-minutes."]}}